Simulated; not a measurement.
{"formula": "K2YbCuCl6", "space_group": "Fm-3m", "property": "plasma frequency and Fermi velocity", "method": {"name": "r²SCAN+rVV10", "program": "The DFT code and BoltzTraP2 26.3.1", "known_error": "In our tests on 28 metals, its plasma frequencies missed the measured ones by 13% in the median and were mostly too high, most of all in the magnets Fe and FeSn, at 1.7 and 2.6 times the measured."}, "notes": ["BoltzTraP2 interpolated the bands from 231 irreducible k-points. The sums over the Fermi surface are at 300 K, without spin–orbit coupling, averaged over magnetic domains. The plasma frequency is Drude's, unscreened. All electrons are taken to have one mean free path λ, which isn't calculated. Correlations that make electrons heavier are left out.", "These are the figures of the magnetic order that is given, and can change much with that order.", "The remaining notes are on the crystal's structure and ground state.", "r²SCAN+rVV10 can give a metal moments that are too large, or that the real one lacks, and can choose the wrong order."], "caution": "The crystal's structure or ground state is in some doubt; see the notes after the results.", "structure": {"cell": {"a": 10.095}, "sites": [["K", "8c", 0.25, 0.25, 0.25], ["Yb", "4a", 0, 0, 0], ["Cu", "4b", 0.5, 0.5, 0.5], ["Cl", "24e", 0.2571, 0, 0]], "relaxed_in": "r²SCAN+rVV10", "starting_structure": "a guess, made by putting other elements into another crystal's structure, and relaxing or resizing it with learned potentials"}, "values": {"plasma_frequency_eV": 0.76, "rms_fermi_velocity_1e5_m_per_s": 1.0, "resistivity_times_mean_free_path_1e-16_ohm_m2": 94.4, "spin_polarisation_of_current_percent": -100}, "ground_state": {"method": "r²SCAN+rVV10", "program": "dft", "energy_above_hull_meV_per_atom": 31, "magnetic_order": "ferromagnetic", "kind_of_order_is_decided_in_this_method": false}, "notes_on_the_results": {"notes": ["The mean plasma frequency is 0.00 eV for the majority spin and 0.76 eV for the minority spin, which add in squares. In these sums the two spins have 0.00 and 0.57 states per eV and atom. With one relaxation time, the current's spin polarisation is 100%, in favour of the minority spin.", "The remaining notes are on the crystal's structure and ground state.", "r²SCAN binds trivalent Yb too weakly, by about 0.6 eV for each Yb atom beyond its usual error, and divalent YbCl₂ by 0.4, in our tests against measurement. It also puts Yb's filled 4f levels too high, which narrows the gap of a compound of divalent Yb or closes it. r²SCAN binds monovalent Cu in halides too weakly against divalent Cu and the metal, by 0.3 to 0.5 eV for each Cu atom in our tests against measurement. So it makes the real CuCl, CuBr and CuI unstable, and halides with less Cu too stable.", "The magnetic order is undecided, since the lowest states are too close to rank with confidence.", "A distortion to a lower symmetry strains the crystal by up to 0.5% and shifts atoms by up to 0.03 Å, which is averaged out in the structure that is given.", "With an open 4f shell on Yb, the crystal may really have a gap: in our tests r²SCAN left none in NaYbS₂, to which HSE06 gave 2.2 eV."]}, "run_times": {"this_property": ["r²SCAN+rVV10 single point with band energies, 5 runs (10 atoms, 7×7×7 k-mesh, spin-polarised): from 17 s (bands at 320 k-points) to 40 s (bands at 44 k-points) on 16 vCPUs, summing to 2.1 min.", "BoltzTraP2, band interpolation and Boltzmann transport, 3 runs (10 atoms, 5 bands): from 2 s (231 irreducible k-points) to 3 s (85 irreducible k-points) on 4 vCPUs (AMD EPYC), summing to 8 s.", "Together these used 35 vCPU-minutes."]}}